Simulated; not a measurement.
{"formula": "Sc3Ag4Al2", "space_group": "C2/m", "property": "orbital make-up of the electronic states", "method": {"name": "r²SCAN, with Löwdin's projections of the states", "program": "our DFT code", "known_error": "In our tests on 61 crystals, our DFT code and VASP agreed within 0.05 eV on a centre and 1 point on a share nine times in ten, but another choice of orbitals often changes a share by 10 to 60% of itself, and typically moves a centre by 0.1 eV, or by 0.3 for an early metal's d and 0.7 for a metal's p."}, "notes": ["Our DFT code projects the states on free atoms' orbitals, made orthogonal by Löwdin's method, and our own script averages over energy, so counts and shares are approximate.", "A shell's centre is the mean energy of the middle 80% of its filled states, over all its element's atoms, and its marks are the means around their 10% and 90% points. Its count includes its share of the bonds, so a formally empty shell has one too.", "Energies are from the Fermi level, and states are counted down to −12 eV, or −17 for Sc 3d and Al 3p. A shell may have gaps between its marks, so its centre is a mean and needn't be a level. Weight in a distant band can pull a mark far out, and the centre too.", "Densities of states are of both spins, and are converged to about 5%, except beside narrow peaks and in dips. Those at the Fermi level are averaged over about 0.1 eV, so beside a steep edge they take in its tail.", "The rest of the states lies in shells that aren't named, such as most elements' outer s, or in no orbital, as between the atoms. Most metals' empty p shells aren't projected on, so their neighbours' counts and shares take in part of that weight.", "The d shell of Sc is wide enough to take in part of the neighbours' states, so its weight in the filled states and at the Fermi level can be too high."], "structure": {"cell": {"a": 10.165, "b": 4.541, "c": 8.506, "beta": 120.2}, "sites": [["Sc", "2a", 0, 0, 0], ["Sc", "4i", 0.3386, 0, 0.3255], ["Ag", "4i", 0.0698, 0, 0.3966], ["Ag", "4i", 0.2863, 0, 0.9413], ["Al", "4i", 0.3787, 0, 0.7091]], "relaxed_in": "r²SCAN", "starting_structure": "a calculated one from the Alexandria database"}, "values": {"filled_shells": {"Sc 3d": {"electrons_per_atom": 1.8, "centre_eV": -1.78, "lower_mark_eV": -5.5, "upper_mark_eV": -0.2}, "Ag 4d": {"electrons_per_atom": 9.7, "centre_eV": -5.37, "lower_mark_eV": -6.1, "upper_mark_eV": -4.4}, "Al 3p": {"electrons_per_atom": 2.8, "centre_eV": -2.53, "lower_mark_eV": -5.8, "upper_mark_eV": -0.5}}, "states_at_the_fermi_level_per_eV_per_atom": 0.57, "mean_states_per_eV_per_atom_in_ranges_from_the_fermi_level": {"−1.5 to 0 eV": 0.54, "−0.3 to 0 eV": 0.52, "0 to 0.3 eV": 0.71, "0 to 1.5 eV": 0.68}, "shares_at_the_fermi_level_percent": {"Sc 3d": 58, "Al 3p": 19, "Ag 4d": 6, "the rest": 18}, "states_at_the_fermi_level_per_eV_per_atom_of_its_element": {"Sc 3d": 0.99, "Ag 4d": 0.071, "Al 3p": 0.48}}, "ground_state": {"method": "r²SCAN", "program": "our DFT code", "energy_above_hull_meV_per_atom": 70, "magnetic_order": "none"}, "notes_on_the_results": {"notes": ["Within 1.5 eV of the Fermi level the density of states, per eV and atom and averaged over about 0.1 eV, is highest (0.96) at +0.65 eV. Within 1.5 eV of the Fermi level it is lowest (0.39) at the lower end of that range."]}, "run_times": {"this_property": ["Our DFT code, r²SCAN single point with density of states (9 atoms, 9×9×9 k-mesh, 16×16×16 k-mesh for the density of states): 68 s on 16 vCPUs (AMD EPYC)."]}}